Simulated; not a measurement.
{"material": "amorphous In₆₂Ga₃₈ oxide", "family": "amorphous oxide semiconductors", "design": {"base": "In", "second": "Ga", "second_percent": 38, "third": null, "third_percent": 0, "fourth": null, "fourth_percent": 0}, "nominal_atomic_percent": {"Ga": 15.2, "In": 24.8, "O": 60.0}, "method": "One cell of this glass, which learned potentials quenched from the melt and DFT then relaxed. One cell's values scatter about the glass's. Springs kept the hot anions from pairing. So fast a quench leaves more disorder than a real glass has, and the composition may really crystallise or unmix. VASP then calculated the cells in r²SCAN+rVV10 at one k-point, without spin. A cell counts as relaxed if no force is over 0.15 eV/Å. A learned potential proposes how the ions follow a strain or a field, and directions in which it slides are pinned. That can leave one cell's modulus a fifth too high. The moduli are Voigt's averages, an upper bound. Neighbours are counted within 1.32 times the cation's usual distance to its three nearest anions, and their means are over the cations. The mean bond length averages each kind of bond's median. The formation energy is from the elements' crystals and molecules, whose runs had their own cutoff and k-meshes, with no correction. The electrons' responses are plain r²SCAN's. The spectrum is of independent electrons on a finer mesh, with the empty bands raised by HSE06's shift. Tauc's line is fitted where α is 30,000 to 200,000 per cm, and no gap is given where it ends well below the cells' lowest transitions. The index is at 633 nm, from ε∞ in a finite field, with that spectrum's dispersion.", "check_against_measurements": {"summary": "Against measurements on dense films and bulk glasses of oxides and oxynitrides, this method's mean error, and its root-mean-square error in a change, were: density 1% low and 5% (45 cases); Young's modulus 18% low and 21% (29 cases); index 1% high and 3% (34 cases); dielectric constant κ 3% low and 37% (76 cases); Tauc gap 13% low and 23% (31 cases, and 1 with no value). Over amorphous materials of all sorts, they were 1% high and 2% for 50 bond lengths, and 1% high and 13% for 53 coordination numbers. No formation energy or thermal conductivity was compared.", "properties": {"density": {"bar": "met", "least_change_taken_as_resolved": "12%"}, "Young's modulus": {"bar": "missed, with an error in a change of 21% (23% among films), against a bar of 11% and 64% for predicting no change", "least_change_taken_as_resolved": "26%"}, "refractive index": {"bar": "missed, with an error in a change of 4.1% among films, against a bar of 3.5% and 19% for predicting no change", "least_change_taken_as_resolved": "7%"}, "dielectric constant κ": {"bar": "missed, with an error in a change of 37% (45% among films), against a bar of 15% and 90% for predicting no change", "least_change_taken_as_resolved": "57%"}, "mean bond length": {"bar": "missed, with an error in a change of 2.7% among films, against a bar of 2% and 22% for predicting no change", "least_change_taken_as_resolved": "4%"}, "mean coordination number": {"bar": "missed, with an error in a change of 13% (15% among films), against a bar of 10% and 69% for predicting no change", "least_change_taken_as_resolved": "17%"}}}, "atoms_in_the_cell": {"Ga": 15, "In": 25, "O": 60}, "density_g_per_cm3": 6.29, "youngs_modulus_gpa": 102.132, "mean_coordination": 5.2, "mean_bond_length_angstrom": 2.062, "formation_energy_ev_per_atom": -1.872, "bulk_modulus_gpa": 116.944, "shear_modulus_gpa": 37.703, "failures": [], "structure_from_the_learned_potential": {"cubic_cell_side_angstrom": 10.908, "positions_angstrom": {"Ga": [[4.672, 7.531, 7.906], [7.874, 6.838, 10.843], [10.153, 6.355, 2.895], [6.467, 2.427, 4.675], [8.775, 8.732, 2.606], [0.566, 0.052, 4.392], [10.786, 7.082, 0.12], [4.631, 9.404, 10.657], [7.652, 2.251, 9.5], [3.51, 1.229, 4.962], [10.769, 10.544, 0.871], [1.828, 5.153, 9.425], [10.477, 10.605, 8.615], [4.035, 7.024, 3.374], [6.844, 5.407, 2.793]], "In": [[8.81, 4.606, 5.369], [8.631, 1.175, 3.004], [6.443, 7.819, 5.213], [0.489, 3.104, 3.925], [8.897, 1.561, 6.371], [4.95, 6.046, 10.752], [6.608, 4.655, 7.8], [10.898, 2.777, 0.4], [2.595, 0.976, 1.848], [5.737, 2.465, 1.428], [4.498, 4.641, 5.408], [1.187, 8.083, 8.069], [8.084, 7.76, 8.072], [1.243, 2.706, 7.104], [2.582, 4.827, 1.797], [2.647, 0.33, 9.675], [9.59, 4.576, 8.691], [3.048, 9.201, 5.447], [3.989, 3.137, 9.831], [7.687, 10.481, 10.705], [10.161, 8.592, 5.663], [5.605, 10.133, 2.948], [5.779, 10.876, 7.481], [1.932, 8.434, 1.885], [1.636, 5.941, 5.276]], "O": [[0.655, 4.337, 8.312], [6.626, 6.192, 1.148], [10.587, 1.165, 7.544], [7.318, 1.618, 0.38], [5.983, 3.199, 9.216], [5.665, 6.242, 3.985], [8.491, 5.69, 3.588], [9.959, 8.971, 7.857], [6.395, 3.665, 2.943], [9.103, 7.304, 1.408], [3.583, 6.913, 1.552], [5.281, 6.131, 6.833], [1.271, 6.869, 9.741], [9.034, 10.371, 1.758], [2.314, 7.835, 3.893], [3.188, 5.381, 3.844], [7.422, 0.484, 8.773], [0.973, 10.566, 2.602], [2.05, 2.935, 2.561], [8.268, 3.067, 7.847], [7.781, 8.51, 9.998], [6.511, 1.099, 3.082], [4.558, 10.559, 9.208], [3.05, 7.856, 7.057], [0.095, 5.176, 4.07], [7.239, 8.929, 3.515], [9.667, 0.181, 4.677], [10.47, 3.258, 5.836], [8.36, 2.635, 4.532], [2.519, 4.26, 6.179], [1.575, 4.102, 0.047], [9.479, 6.302, 9.962], [4.443, 4.222, 0.81], [3.714, 0.172, 3.424], [6.575, 4.089, 5.745], [8.265, 7.971, 6.017], [1.63, 1.523, 5.026], [4.465, 7.805, 9.735], [1.042, 9.725, 5.636], [4.724, 8.64, 4.255], [5.988, 9.727, 0.929], [10.236, 2.312, 2.331], [0.388, 6.992, 6.478], [3.082, 9.855, 0.705], [4.598, 2.628, 4.799], [2.663, 2.103, 8.581], [0.708, 6.305, 1.65], [6.747, 6.138, 9.354], [1.32, 10.001, 8.787], [3.945, 0.009, 6.265], [6.852, 1.0, 5.993], [1.127, 0.991, 0.256], [10.202, 8.111, 3.617], [9.223, 3.261, 10.27], [5.995, 8.716, 7.24], [4.052, 1.585, 0.43], [0.387, 8.813, 0.557], [8.53, 5.655, 7.233], [3.644, 5.138, 9.211], [9.741, 0.053, 10.256]]}}, "structure_relaxed_by_dft": {"cubic_cell_side_angstrom": 10.878, "positions_angstrom": {"Ga": [[4.658, 7.505, 7.889], [7.841, 6.818, 10.809], [10.136, 6.342, 2.892], [6.451, 2.418, 4.653], [8.747, 8.704, 2.599], [0.558, 0.053, 4.388], [10.752, 7.062, 0.107], [4.62, 9.37, 10.641], [7.641, 2.246, 9.48], [3.499, 1.225, 4.962], [10.74, 10.525, 0.869], [1.84, 5.137, 9.374], [10.458, 10.589, 8.594], [4.017, 7.006, 3.362], [6.832, 5.389, 2.788]], "In": [[8.782, 4.6, 5.368], [8.591, 1.175, 2.973], [6.422, 7.771, 5.213], [0.462, 3.091, 3.902], [8.867, 1.549, 6.353], [4.925, 6.03, 10.735], [6.575, 4.641, 7.782], [10.875, 2.765, 0.368], [2.589, 0.969, 1.849], [5.716, 2.452, 1.423], [4.489, 4.633, 5.372], [1.175, 8.062, 8.038], [8.068, 7.738, 8.045], [1.254, 2.689, 7.066], [2.558, 4.812, 1.798], [2.653, 0.335, 9.649], [9.564, 4.567, 8.652], [3.039, 9.183, 5.433], [3.972, 3.132, 9.814], [7.67, 10.45, 10.675], [10.125, 8.59, 5.645], [5.58, 10.088, 2.942], [5.773, 10.848, 7.466], [1.917, 8.412, 1.884], [1.636, 5.933, 5.283]], "O": [[0.653, 4.294, 8.291], [6.59, 6.204, 1.162], [10.572, 1.168, 7.508], [7.306, 1.607, 0.395], [5.966, 3.18, 9.197], [5.639, 6.204, 3.981], [8.466, 5.697, 3.599], [9.924, 8.959, 7.841], [6.394, 3.645, 2.931], [9.083, 7.269, 1.401], [3.572, 6.901, 1.536], [5.285, 6.128, 6.789], [1.277, 6.848, 9.707], [9.002, 10.343, 1.746], [2.294, 7.82, 3.89], [3.161, 5.358, 3.827], [7.42, 0.48, 8.738], [0.963, 10.54, 2.596], [2.039, 2.917, 2.555], [8.247, 3.058, 7.814], [7.77, 8.493, 9.963], [6.474, 1.086, 3.074], [4.56, 10.527, 9.186], [3.031, 7.806, 7.019], [0.113, 5.16, 4.056], [7.211, 8.89, 3.515], [9.62, 0.158, 4.666], [10.446, 3.264, 5.824], [8.361, 2.627, 4.506], [2.534, 4.263, 6.196], [1.599, 4.074, 0.029], [9.446, 6.289, 9.906], [4.426, 4.207, 0.824], [3.695, 0.152, 3.429], [6.559, 4.072, 5.728], [8.249, 7.943, 5.991], [1.618, 1.53, 5.021], [4.431, 7.78, 9.713], [1.041, 9.705, 5.651], [4.712, 8.61, 4.262], [5.991, 9.681, 0.934], [10.197, 2.305, 2.295], [0.351, 6.961, 6.465], [3.085, 9.827, 0.74], [4.574, 2.629, 4.765], [2.674, 2.096, 8.54], [0.718, 6.276, 1.636], [6.698, 6.122, 9.338], [1.329, 9.967, 8.775], [3.94, 0.009, 6.27], [6.824, 1.003, 5.972], [1.139, 0.993, 0.245], [10.201, 8.106, 3.599], [9.183, 3.279, 10.254], [5.989, 8.696, 7.23], [4.042, 1.568, 0.426], [0.385, 8.793, 0.543], [8.479, 5.652, 7.221], [3.661, 5.128, 9.159], [9.715, 0.103, 10.226]]}}, "run_times": ["melt and quench on the learned potential PET-MAD-S 1.6 (with VASP's single points, to correct its pressure), 6 runs (100 atoms): 2,016 to 4,928 s each on 16 vCPUs (AMD EPYC, Intel Xeon).", "r²SCAN+rVV10 relaxation in VASP, 6 runs (100 atoms): 4,322 to 8,915 s each on 16 vCPUs (AMD EPYC, Intel Xeon).", "r²SCAN response to a field in VASP, 4 runs (100 atoms): 1,693 to 4,573 s each on 16 vCPUs (AMD EPYC).", "r²SCAN+rVV10 force constants in VASP, 4 runs (100 atoms): 1,136 to 2,295 s each on 16 vCPUs (AMD EPYC, Intel Xeon).", "r²SCAN+rVV10 elastic constants in VASP, 6 runs (100 atoms): 2,538 to 3,469 s each on 16 vCPUs (AMD EPYC, Intel Xeon).", "HSE06 levels in VASP, 4 runs (100 atoms): 227 to 385 s each on 16 vCPUs (AMD EPYC, Intel Xeon).", "r²SCAN optical spectrum in VASP, 4 runs (100 atoms): 1,507 to 2,695 s each on 16 vCPUs (AMD EPYC, Intel Xeon)."]}